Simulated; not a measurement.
{"formula": "CaCr2O4", "space_group": "Pnma", "property": "infrared spectrum", "method": {"name": "r²SCAN+U (U = 1 eV on Cr), from the harmonic vibrations at Γ and the Born charges, with those charges from Berry phases, and with the electronic permittivity in HSE06", "program": "dft", "known_error": "In our tests of r²SCAN on 200 measured infrared and Raman lines of 41 crystals, half of the frequencies were within 1.6% and nine in ten within 7%, soft ones worst, but no intensity was compared with a measurement; none of those tests was on a magnet."}, "notes": ["By symmetry, the optical modes are 14Ag + 7B1g + 14B2g + 7B3g, seen in Raman spectra alone; 13B1u + 6B2u + 13B3u, seen in infrared spectra alone; and 7Au, seen in neither.", "Only a few kinds of bond are examined in naming a mode's motion, so it may also stretch others.", "The magnetic order has less symmetry than the atoms, and the modes are averaged over its domains, so any splitting that it causes is left out.", "The lines are at their harmonic, transverse frequencies. Stability away from Γ wasn't calculated. Intensities are areas, averaged over directions and for a mole of the formula as it's written. A relative one has the largest as 100, and is null where symmetry forbids the line. Brackets give the direction of the field that is absorbed. Only the main shares of the kinetic energy are given.", "The remaining notes are on the crystal's structure and ground state.", "In our tests on oxides, the gap in r²SCAN with a U missed measured ones by 0.5 eV on average, and was about as often too wide as too narrow.", "r²SCAN+U can choose the wrong magnetic order, or give one to a crystal that really has none."], "caution": "Some of these results are doubtful; see the notes after them.", "values": {"infrared_active_lines": 32, "strongest_line_cm-1": 476, "its_intensity_km_per_mol": 753, "total_intensity_km_per_mol": 5143, "highest_polar_longitudinal_frequency_cm-1": 728, "lines": [{"frequency_cm-1": 133, "symmetry": "Au", "relative_intensity": null, "raman_active": false, "kinetic_energy": "Cr 71%, O 29%"}, {"frequency_cm-1": 133, "symmetry": "B3u (∥ a)", "relative_intensity": 0, "raman_active": false, "kinetic_energy": "Cr 54%, O 31%, Ca 15%"}, {"frequency_cm-1": 134, "symmetry": "Au", "relative_intensity": null, "raman_active": false, "kinetic_energy": "Cr 50%, Ca 27%, O 23%"}, {"frequency_cm-1": 138, "symmetry": "Ag", "relative_intensity": null, "raman_active": true, "kinetic_energy": "Cr 47%, O 31%, Ca 22%"}, {"frequency_cm-1": 138, "symmetry": "B1u (∥ c)", "relative_intensity": 0, "raman_active": false, "kinetic_energy": "Cr 50%, O 26%, Ca 24%"}, {"frequency_cm-1": 161, "symmetry": "B1g", "relative_intensity": null, "raman_active": true, "kinetic_energy": "Ca 56%, Cr 28%, O 16%"}, {"frequency_cm-1": 164, "symmetry": "B3u (∥ a)", "relative_intensity": 0, "raman_active": false, "kinetic_energy": "Cr 48%, O 28%, Ca 24%"}, {"frequency_cm-1": 173, "symmetry": "B3g", "relative_intensity": null, "raman_active": true, "kinetic_energy": "Ca 92%"}, {"frequency_cm-1": 176, "symmetry": "B2u (∥ b)", "relative_intensity": 0, "raman_active": false, "kinetic_energy": "Cr 71%, O 21%"}, {"frequency_cm-1": 189, "symmetry": "Au", "relative_intensity": null, "raman_active": false, "kinetic_energy": "Ca 69%, Cr 24%"}, {"frequency_cm-1": 194, "symmetry": "B1g", "relative_intensity": null, "raman_active": true, "kinetic_energy": "Cr 45%, Ca 41%"}, {"frequency_cm-1": 199, "symmetry": "Ag", "relative_intensity": null, "raman_active": true, "kinetic_energy": "Ca 69%, Cr 20%"}, {"frequency_cm-1": 199, "symmetry": "B1u (∥ c)", "relative_intensity": 0, "raman_active": false, "kinetic_energy": "Cr 58%, Ca 21%, O 21%"}, {"frequency_cm-1": 201, "symmetry": "B2u (∥ b)", "relative_intensity": 4, "raman_active": false, "kinetic_energy": "Ca 70%, Cr 24%"}, {"frequency_cm-1": 206, "symmetry": "B2g", "relative_intensity": null, "raman_active": true, "kinetic_energy": "Cr 53%, O 33%"}, {"frequency_cm-1": 210, "symmetry": "B3g", "relative_intensity": null, "raman_active": true, "kinetic_energy": "Cr 81%, O 19%"}, {"frequency_cm-1": 227, "symmetry": "B3g", "relative_intensity": null, "raman_active": true, "kinetic_energy": "Cr 77%, O 18%"}, {"frequency_cm-1": 228, "symmetry": "B2g", "relative_intensity": null, "raman_active": true, "kinetic_energy": "Cr 52%, Ca 29%, O 19%"}, {"frequency_cm-1": 235, "symmetry": "B2g", "relative_intensity": null, "raman_active": true, "kinetic_energy": "Ca 64%, O 23%"}, {"frequency_cm-1": 241, "symmetry": "Ag", "relative_intensity": null, "raman_active": true, "kinetic_energy": "Ca 48%, Cr 37%"}, {"frequency_cm-1": 242, "symmetry": "B3u (∥ a)", "relative_intensity": 0, "raman_active": false, "kinetic_energy": "Cr 47%, Ca 28%, O 24%"}, {"frequency_cm-1": 246, "symmetry": "B1g", "relative_intensity": null, "raman_active": true, "kinetic_energy": "Cr 89%"}, {"frequency_cm-1": 246, "symmetry": "B1u (∥ c)", "relative_intensity": 0, "raman_active": false, "kinetic_energy": "Cr 66%, O 29%"}, {"frequency_cm-1": 286, "symmetry": "B1u (∥ c)", "relative_intensity": 29, "raman_active": false, "kinetic_energy": "Ca 77%"}, {"frequency_cm-1": 288, "symmetry": "B3u (∥ a)", "relative_intensity": 38, "raman_active": false, "kinetic_energy": "Ca 64%, O 18%, Cr 18%"}, {"frequency_cm-1": 302, "symmetry": "Ag", "relative_intensity": null, "raman_active": true, "kinetic_energy": "Cr 52%, O 41%"}, {"frequency_cm-1": 304, "symmetry": "B2g", "relative_intensity": null, "raman_active": true, "kinetic_energy": "Ca 44%, Cr 30%, O 26%"}, {"frequency_cm-1": 308, "symmetry": "B2g", "relative_intensity": null, "raman_active": true, "kinetic_energy": "Cr 47%, O 36%, Ca 17%"}, {"frequency_cm-1": 309, "symmetry": "B1u (∥ c)", "relative_intensity": 0, "raman_active": false, "kinetic_energy": "O 93%"}, {"frequency_cm-1": 323, "symmetry": "Ag", "relative_intensity": null, "raman_active": true, "kinetic_energy": "O 41%, Cr 39%, Ca 21%"}, {"frequency_cm-1": 330, "symmetry": "B3u (∥ a)", "relative_intensity": 6, "raman_active": false, "kinetic_energy": "Ca 39%, Cr 39%, O 22%"}, {"frequency_cm-1": 330, "symmetry": "B1u (∥ c)", "relative_intensity": 3, "raman_active": false, "kinetic_energy": "Ca 50%, Cr 29%, O 21%"}, {"frequency_cm-1": 341, "symmetry": "Ag", "relative_intensity": null, "raman_active": true, "kinetic_energy": "Cr 48%, O 34%, Ca 18%"}, {"frequency_cm-1": 350, "symmetry": "B3u (∥ a)", "relative_intensity": 2, "raman_active": false, "kinetic_energy": "O 78%, Cr 16%"}, {"frequency_cm-1": 355, "symmetry": "B2g", "relative_intensity": null, "raman_active": true, "kinetic_energy": "Cr 42%, O 39%, Ca 19%"}, {"frequency_cm-1": 381, "symmetry": "B2g", "relative_intensity": null, "raman_active": true, "kinetic_energy": "Cr 78%, O 22%"}, {"frequency_cm-1": 385, "symmetry": "B3u (∥ a)", "relative_intensity": 1, "raman_active": false, "kinetic_energy": "O 80%, Cr 19%"}, {"frequency_cm-1": 390, "symmetry": "Ag", "relative_intensity": null, "raman_active": true, "kinetic_energy": "Cr 52%, O 39%"}, {"frequency_cm-1": 429, "symmetry": "B1u (∥ c)", "relative_intensity": 48, "raman_active": false, "kinetic_energy": "O 82%, Cr 18%"}, {"frequency_cm-1": 436, "symmetry": "B2u (∥ b)", "relative_intensity": 18, "raman_active": false, "kinetic_energy": "O 93%", "motion": "stretches Cr–O"}, {"frequency_cm-1": 438, "symmetry": "Au", "relative_intensity": null, "raman_active": false, "kinetic_energy": "O 91%", "motion": "stretches Cr–O"}, {"frequency_cm-1": 442, "symmetry": "B3g", "relative_intensity": null, "raman_active": true, "kinetic_energy": "O 83%, Cr 17%", "motion": "stretches Cr–O"}, {"frequency_cm-1": 442, "symmetry": "B1g", "relative_intensity": null, "raman_active": true, "kinetic_energy": "O 86%", "motion": "stretches Cr–O"}, {"frequency_cm-1": 444, "symmetry": "Ag", "relative_intensity": null, "raman_active": true, "kinetic_energy": "O 50%, Cr 47%"}, {"frequency_cm-1": 449, "symmetry": "B2g", "relative_intensity": null, "raman_active": true, "kinetic_energy": "O 80%, Cr 18%", "motion": "stretches Cr–O"}, {"frequency_cm-1": 455, "symmetry": "B2u (∥ b)", "relative_intensity": 27, "raman_active": false, "kinetic_energy": "O 83%, Cr 17%", "motion": "stretches Cr–O"}, {"frequency_cm-1": 455, "symmetry": "Au", "relative_intensity": null, "raman_active": false, "kinetic_energy": "O 83%, Cr 16%", "motion": "stretches Cr–O"}, {"frequency_cm-1": 466, "symmetry": "B3g", "relative_intensity": null, "raman_active": true, "kinetic_energy": "O 96%", "motion": "stretches Cr–O"}, {"frequency_cm-1": 469, "symmetry": "B1g", "relative_intensity": null, "raman_active": true, "kinetic_energy": "O 93%", "motion": "stretches Cr–O"}, {"frequency_cm-1": 472, "symmetry": "B3u (∥ a)", "relative_intensity": 91, "raman_active": false, "kinetic_energy": "O 72%, Cr 28%", "motion": "stretches Cr–O"}, {"frequency_cm-1": 476, "symmetry": "Au", "relative_intensity": null, "raman_active": false, "kinetic_energy": "O 84%", "motion": "stretches Cr–O"}, {"frequency_cm-1": 476, "symmetry": "B2u (∥ b)", "relative_intensity": 100, "raman_active": false, "kinetic_energy": "O 87%", "motion": "stretches Cr–O"}, {"frequency_cm-1": 477, "symmetry": "Ag", "relative_intensity": null, "raman_active": true, "kinetic_energy": "O 88%", "motion": "stretches Cr–O"}, {"frequency_cm-1": 479, "symmetry": "B1u (∥ c)", "relative_intensity": 0, "raman_active": false, "kinetic_energy": "O 69%, Cr 31%", "motion": "stretches Cr–O"}, {"frequency_cm-1": 485, "symmetry": "B1g", "relative_intensity": null, "raman_active": true, "kinetic_energy": "O 98%", "motion": "stretches Cr–O"}, {"frequency_cm-1": 486, "symmetry": "B3g", "relative_intensity": null, "raman_active": true, "kinetic_energy": "O 97%", "motion": "stretches Cr–O"}, {"frequency_cm-1": 488, "symmetry": "B2g", "relative_intensity": null, "raman_active": true, "kinetic_energy": "O 75%, Cr 24%"}, {"frequency_cm-1": 494, "symmetry": "Ag", "relative_intensity": null, "raman_active": true, "kinetic_energy": "O 86%", "motion": "stretches Cr–O"}, {"frequency_cm-1": 494, "symmetry": "B1u (∥ c)", "relative_intensity": 54, "raman_active": false, "kinetic_energy": "O 83%, Cr 16%", "motion": "stretches Cr–O"}, {"frequency_cm-1": 495, "symmetry": "B2g", "relative_intensity": null, "raman_active": true, "kinetic_energy": "O 89%", "motion": "stretches Cr–O"}, {"frequency_cm-1": 504, "symmetry": "Au", "relative_intensity": null, "raman_active": false, "kinetic_energy": "O 82%, Cr 18%", "motion": "stretches Cr–O"}, {"frequency_cm-1": 505, "symmetry": "B2u (∥ b)", "relative_intensity": 96, "raman_active": false, "kinetic_energy": "O 80%, Cr 20%", "motion": "stretches Cr–O"}, {"frequency_cm-1": 505, "symmetry": "B3u (∥ a)", "relative_intensity": 24, "raman_active": false, "kinetic_energy": "O 77%, Cr 23%", "motion": "stretches Cr–O"}, {"frequency_cm-1": 511, "symmetry": "B3g", "relative_intensity": null, "raman_active": true, "kinetic_energy": "O 83%, Cr 17%", "motion": "stretches Cr–O"}, {"frequency_cm-1": 511, "symmetry": "B1g", "relative_intensity": null, "raman_active": true, "kinetic_energy": "O 83%, Cr 17%", "motion": "stretches Cr–O"}, {"frequency_cm-1": 522, "symmetry": "Ag", "relative_intensity": null, "raman_active": true, "kinetic_energy": "O 86%", "motion": "stretches Cr–O"}, {"frequency_cm-1": 522, "symmetry": "B1u (∥ c)", "relative_intensity": 91, "raman_active": false, "kinetic_energy": "O 80%, Cr 20%", "motion": "stretches Cr–O"}, {"frequency_cm-1": 530, "symmetry": "B3u (∥ a)", "relative_intensity": 38, "raman_active": false, "kinetic_energy": "O 88%", "motion": "stretches Cr–O"}, {"frequency_cm-1": 538, "symmetry": "B2g", "relative_intensity": null, "raman_active": true, "kinetic_energy": "O 95%", "motion": "stretches Cr–O"}, {"frequency_cm-1": 554, "symmetry": "Ag", "relative_intensity": null, "raman_active": true, "kinetic_energy": "O 89%", "motion": "stretches Cr–O"}, {"frequency_cm-1": 595, "symmetry": "Ag", "relative_intensity": null, "raman_active": true, "kinetic_energy": "O 98%"}, {"frequency_cm-1": 600, "symmetry": "B3u (∥ a)", "relative_intensity": 0, "raman_active": false, "kinetic_energy": "O 79%, Cr 20%", "motion": "stretches Cr–O"}, {"frequency_cm-1": 606, "symmetry": "B1u (∥ c)", "relative_intensity": 0, "raman_active": false, "kinetic_energy": "O 88%", "motion": "stretches Cr–O"}, {"frequency_cm-1": 611, "symmetry": "B2g", "relative_intensity": null, "raman_active": true, "kinetic_energy": "O 89%", "motion": "stretches Cr–O"}, {"frequency_cm-1": 624, "symmetry": "B1u (∥ c)", "relative_intensity": 0, "raman_active": false, "kinetic_energy": "O 82%, Cr 17%", "motion": "stretches Cr–O"}, {"frequency_cm-1": 633, "symmetry": "B2g", "relative_intensity": null, "raman_active": true, "kinetic_energy": "O 86%", "motion": "stretches Cr–O"}, {"frequency_cm-1": 649, "symmetry": "B3u (∥ a)", "relative_intensity": 0, "raman_active": false, "kinetic_energy": "O 94%", "motion": "stretches Cr–O"}, {"frequency_cm-1": 665, "symmetry": "B3u (∥ a)", "relative_intensity": 0, "raman_active": false, "kinetic_energy": "O 78%, Cr 20%", "motion": "stretches Cr–O"}, {"frequency_cm-1": 672, "symmetry": "B1u (∥ c)", "relative_intensity": 9, "raman_active": false, "kinetic_energy": "O 87%", "motion": "stretches Cr–O"}, {"frequency_cm-1": 680, "symmetry": "Ag", "relative_intensity": null, "raman_active": true, "kinetic_energy": "O 90%", "motion": "stretches Cr–O"}, {"frequency_cm-1": 699, "symmetry": "B2g", "relative_intensity": null, "raman_active": true, "kinetic_energy": "O 86%", "motion": "stretches Cr–O"}]}, "structure": {"cell": {"a": 9.091, "b": 2.967, "c": 10.64}, "sites": [["Ca", "4c", 0.2404, 0.25, 0.1594], ["Cr", "4c", 0.0596, 0.25, 0.3871], ["Cr", "4c", 0.0836, 0.25, 0.8991], ["O", "4c", 0.0827, 0.25, 0.573], ["O", "4c", 0.2977, 0.25, 0.839], ["O", "4c", 0.3833, 0.25, 0.525], ["O", "4c", 0.4726, 0.25, 0.2852]], "relaxed_in": "r²SCAN+U (U = 1 eV on Cr)", "starting_structure": "a measured one from the Crystallography Open Database"}, "ground_state": {"method": "r²SCAN+U", "program": "dft", "energy_above_hull_meV_per_atom": 0, "magnetic_order": "antiferromagnetic"}, "notes_on_the_results": {"notes": ["The field's k-mesh was a little too coarse. So HSE06's response is corrected by half of the change that PBEsol+U shows from that mesh to a converged one, since HSE06's electronic permittivity changed by about that share in our tests. Uncorrected, the mean electronic permittivity is 4.56. In our tests HSE06's electronic permittivity was 5% below the measured one in MnO, and 7 to 25% below PBEsol+U's in four oxides.", "The second strongest line, at 505 cm⁻¹, is 96% as strong as the strongest, so a small error could make them change places.", "The Born charges, as means over directions and each element's atoms, are 2.60 for Ca, 3.04 for Cr and −2.17 for O. A line's dipole needn't follow from the mean Born charges, since their principal values run from 2.34 to 3.47 for Cr and from −2.99 to −1.39 for O."]}, "run_times": {"this_property": ["r²SCAN+U finite-difference Γ-point phonons with their ground state (56 atoms, 24 k-points, spin-polarised): 2.5 h on 16 vCPUs (AMD EPYC).", "r²SCAN+U single point with Berry-phase polarisation, 43 runs (56 atoms, 36 k-points, spin-polarised): 6.1 to 21 min each on 16 vCPUs (AMD EPYC), summing to 7.5 h.", "HSE06 single point (56 atoms, 6 k-points, spin-polarised): 2.0 min on 16 vCPUs (AMD EPYC).", "HSE06 DFPT permittivity and Born charges with their ground state (56 atoms, 6 k-points, spin-polarised): 65 min on 32 vCPUs (AMD EPYC).", "PBEsol+U single point, 2 runs (56 atoms, spin-polarised): 19 s (24 k-points) and 52 s (72 k-points) on 16 vCPUs (AMD EPYC).", "PBEsol+U single point with band energies, 3 runs (56 atoms, 72 k-points, spin-polarised): from 57 s (bands at 9 k-points) to 2.4 min (bands at 69 k-points) on 16 vCPUs (AMD EPYC), summing to 4.6 min.", "PBEsol+U DFPT permittivity and Born charges with their ground state (56 atoms, 6 k-points, spin-polarised): 6.5 min on 16 vCPUs (AMD EPYC).", "PBEsol+U DFPT permittivity and Born charges with their ground state (56 atoms, 36 k-points, 96-point k-mesh for the field's response in a reduced basis, spin-polarised): 19 min on 32 vCPUs (AMD EPYC).", "Together these used 208 vCPU-hours."]}}